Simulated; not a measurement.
{"formula": "Y2FeC2", "space_group": "C2/m", "property": "magnetic ground state among collinear orders", "method": {"name": "r²SCAN", "program": "dft", "known_error": "On metals of V to Ni other than oxides and halides in our tests, it told rightly whether a magnet has a net moment or is an antiferromagnet in 82 of 96, made strong magnets' net moments 14% too large on average, and gave moments to 13 of 22 that have no magnetic order. Its competing phases and elements may have used any of our builds. Put on one zero, their energies agreed within 0.13 meV per atom in nine of ten, but about one magnetic run in fifty ended in another state."}, "notes": ["The moments are spins alone, and a site's is that within a sphere whose radius is about 0.4 of its atom's shortest bond.", "A label such as Y1 counts that element's sites, in the structure's order.", "r²SCAN puts the magnetic metals Cr, Fe and Co too low in energy beside many of their compounds, so one that has been made can seem unstable, most of all where that element is among its competing phases.", "Plain r²SCAN's moments in the antiferromagnetic metals that we tested were about right where the measured ones are large, but 1 to 2 μB too high where those are about 2 μB or less. Plain r²SCAN also gives moments, small or large, to many metals that have no magnetic order."], "caution": "Some of these results are doubtful; see the notes after them.", "structure": {"cell": {"a": 10.935, "b": 5.051, "c": 6.768, "beta": 121.03}, "sites": [["Y", "4i", 0.0415, 0, 0.2782], ["Y", "4i", 0.3183, 0, 0.8956], ["Fe", "4i", 0.3703, 0, 0.3717], ["C", "4i", 0.1829, 0, 0.1056], ["C", "4i", 0.4835, 0, 0.7004]], "relaxed_in": "r²SCAN", "starting_structure": "a calculated one, made by putting other elements into a structure from the Materials Project or the Crystallography Open Database and relaxing it with the learned potential PET-OMat"}, "values": {"magnetic_order": "antiferromagnetic", "kind_of_order_is_decided_in_this_method": true, "net_moment_μB_per_formula_unit": 0.0, "site_moments_μB": {"Y1": [0.04, -0.04], "Fe": [2.01, -2.01]}, "list_of_orders": [{"order": "the ground state's order (spins opposed in all of the Fe–Fe pairs at 2.42 Å, all at 4.60 Å, none at 4.97 Å and all at 6.68 Å)", "energy_meV_per_magnetic_atom": -126}, {"order": "spins opposed in all of the Fe–Fe pairs at 2.42 Å, none at 4.60 Å, none at 4.97 Å and none at 6.68 Å", "energy_meV_per_magnetic_atom": -124}, {"order": "spins opposed in all of the Fe–Fe pairs at 2.42 Å, none at 4.60 Å, all at 4.97 Å and all at 6.68 Å", "energy_meV_per_magnetic_atom": -116}, {"order": "spins opposed in all of the Fe–Fe pairs at 2.42 Å, all at 4.60 Å, all at 4.97 Å and none at 6.68 Å", "energy_meV_per_magnetic_atom": -106}, {"order": "parallel spins", "energy_meV_per_magnetic_atom": 0}]}, "ground_state": {"method": "r²SCAN", "program": "dft", "energy_above_hull_meV_per_atom": 28}, "notes_on_the_results": {"notes": ["By their coarse meshes of k-points, the list's energies can be several meV off.", "Spins are opposed in all of the Fe–Fe pairs at 2.45 Å. The spins form (001) layers 1.5 to 4.3 Å apart, two up and two down.", "This is the lowest state found from 18 collinear starts. The list's distances and energies, per Fe, are from rougher runs with fewer k-points, on the structure relaxed from parallel spins. With the two compared states relaxed and with the full k-points, this state lies 146 meV per Fe below parallel spins. The list leaves out further states, from −77 up."]}}